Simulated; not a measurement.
{"formula": "C9H11Cu2N15", "space_group": "P-1", "property": "orbital make-up of the electronic states", "method": {"name": "r²SCAN+rVV10, with Löwdin's projections of the states", "program": "our DFT code", "known_error": "In our tests on 61 crystals, our DFT code and VASP agreed within 0.05 eV on a centre and 1 point on a share nine times in ten, but another choice of orbitals often changes a share by 10 to 60% of itself, and typically moves a centre by 0.1 eV, or by 0.3 for an early metal's d and 0.7 for a metal's p."}, "notes": ["Our DFT code projects the states on free atoms' orbitals, made orthogonal by Löwdin's method, and our own script averages over energy, so counts and shares are approximate.", "A shell's centre is the mean energy of the middle 80% of its filled states, over all its element's atoms, and its marks are the means around their 10% and 90% points. Its count includes its share of the bonds, so a formally empty shell has one too.", "Energies are from the valence-band top, and states are counted down to −12 eV. A shell may have gaps between its marks, so its centre is a mean and needn't be a level. Weight in a distant band can pull a mark far out, and the centre too.", "The shares of the highest filled and the lowest empty state are means over any states that are degenerate with them. Those within 0.3 eV can differ, since a flatter band nearby can outweigh that state.", "The rest of the states lies in shells that aren't named, such as most elements' outer s, or in no orbital, as between the atoms. Most metals' empty p shells aren't projected on, so their neighbours' counts and shares take in part of that weight.", "The remaining notes are on the crystal's structure and ground state.", "r²SCAN makes azides too stable beside N₂. So an azide can seem stable though the real one would release energy by giving off N₂.", "Without a U, the gap in r²SCAN+rVV10 of a compound with moments on an open d shell can be several times too narrow.", "r²SCAN+rVV10 can choose the wrong magnetic order, or give one to a crystal that really has none."], "caution": "Some of these results are doubtful; see the notes after them.", "values": {"filled_shells": {"Cu 3d": {"electrons_per_atom": 9.3, "centre_eV": -2.31, "lower_mark_eV": -4.6, "upper_mark_eV": -0.7}, "C 2p": {"electrons_per_atom": 2.7, "centre_eV": -5.35, "lower_mark_eV": -10.1, "upper_mark_eV": -0.8}, "N 2p": {"electrons_per_atom": 3.4, "centre_eV": -5.13, "lower_mark_eV": -9.2, "upper_mark_eV": -0.8}, "H 1s": {"electrons_per_atom": 0.7, "centre_eV": -7.35, "lower_mark_eV": -10.7, "upper_mark_eV": -5.0}}, "shares_within_0.3_eV_of_the_valence_band_top_percent": {"N 2p": 57, "Cu 3d": 31, "C 2p": 5, "the rest": 7}, "shares_within_0.3_eV_of_the_conduction_band_bottom_percent": {"Cu 3d": 52, "N 2p": 36, "C 2p": 1, "the rest": 10}, "shares_of_the_highest_filled_state_percent": {"N 2p": 65, "Cu 3d": 30, "C 2p": 1, "the rest": 3}, "shares_of_the_lowest_empty_state_percent": {"Cu 3d": 53, "N 2p": 35, "C 2p": 1, "the rest": 10}}, "structure": {"cell": {"a": 7.548, "b": 8.491, "c": 12.72, "alpha": 84.84, "beta": 80.42, "gamma": 72.65}, "sites": [["Cu", "2i", 0.1604, 0.042, 0.4139], ["Cu", "2i", 0.3103, 0.5445, 0.0826], ["C", "2i", 0.0152, 0.1917, 0.9861], ["C", "2i", 0.1062, 0.3815, 0.8858], ["C", "2i", 0.1801, 0.387, 0.3939], ["C", "2i", 0.2069, 0.1426, 0.9711], ["C", "2i", 0.2119, 0.2887, 0.2384], ["C", "2i", 0.2246, 0.4996, 0.3179], ["C", "2i", 0.2771, 0.2248, 0.6506], ["C", "2i", 0.4451, 0.9644, 0.6462], ["C", "2i", 0.4617, 0.2161, 0.6192], ["N", "2i", 0.0461, 0.659, 0.0676], ["N", "2i", 0.1077, 0.8614, 0.5191], ["N", "2i", 0.1103, 0.9404, 0.2625], ["N", "2i", 0.1721, 0.2543, 0.3429], ["N", "2i", 0.2034, 0.7262, 0.5449], ["N", "2i", 0.2297, 0.8606, 0.2017], ["N", "2i", 0.2444, 0.4363, 0.2195], ["N", "2i", 0.2609, 0.2648, 0.9083], ["N", "2i", 0.2704, 0.0651, 0.6676], ["N", "2i", 0.2567, 0.7275, 0.7889], ["N", "2i", 0.2915, 0.5978, 0.5698], ["N", "2i", 0.3363, 0.6591, 0.8566], ["N", "2i", 0.349, 0.7794, 0.1402], ["N", "2i", 0.4168, 0.5872, 0.929], ["N", "2i", 0.4345, 0.9476, 0.3834], ["H", "2i", 0.0807, 0.8696, 0.9688], ["H", "2i", 0.107, 0.4911, 0.8361], ["H", "2i", 0.1506, 0.0315, 0.694], ["H", "2i", 0.1572, 0.3912, 0.4795], ["H", "2i", 0.1528, 0.3284, 0.6623], ["H", "2i", 0.2152, 0.2077, 0.1769], ["H", "2i", 0.2427, 0.6187, 0.3267], ["H", "2i", 0.3063, 0.0333, 0.9991], ["H", "2i", 0.3987, 0.2618, 0.8815], ["H", "2i", 0.4793, 0.8317, 0.6513], ["H", "2i", 0.4777, 0.6836, 0.4013]], "relaxed_in": "r²SCAN+rVV10", "starting_structure": "a measured one from the Crystallography Open Database"}, "ground_state": {"method": "r²SCAN+rVV10", "program": "our DFT code", "energy_above_hull_meV_per_atom": 306, "magnetic_order": "antiferromagnetic"}, "notes_on_the_results": {"notes": ["What a shell has below the lowest energy that is counted, as in the 2s bands of N, O and F, is left out, so its count can be short. That limit may run through a band here, so the marks and centres of C 2p and H 1s may depend on it.", "The remaining notes are on the crystal's structure and ground state.", "Its volume ends 6% smaller than in the measured structure from which it began. The calculation leaves out thermal and zero-point expansion."]}, "run_times": {"this_property": ["Our DFT code, r²SCAN+rVV10 single point with density of states (74 atoms, 36 k-points, 280-point k-mesh for the density of states, spin-polarised): 17 min on 16 vCPUs (AMD EPYC)."]}}